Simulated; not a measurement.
{"formula": "YMg2", "space_group": "P6_3/mmc", "property": "shifts of the vibrations at Γ with pressure", "method": {"name": "harmonic modes at Γ, from force constants by perturbation theory in r²SCAN, in cells with 2% less and more volume, with the shape and atoms relaxed", "program": "The DFT code, with our own scripts for the modes and their slopes", "known_error": "In our only test on a metal, Sb, the slope was nearly twice the measured one, while in 14 insulators without moments, half of 62 measured slopes, all under 10 cm⁻¹ per GPa, were met within 0.4."}, "notes": ["A Grüneisen parameter is −d ln ν/d ln V, and a slope is that times the frequency over the bulk modulus, both at zero pressure and 0 K.", "In our tests, two codes' Grüneisen parameters differed by up to 0.15 for lines above 170 cm⁻¹, and mostly by up to 0.4 for those from 90 to 150, and none under 90 was compared. For a line near 90 cm⁻¹ that pressure softens fast, they were −5.9 and −4.4.", "In our tests on 20 non-magnetic metals in r²SCAN, 1.5 times the k-points along each axis changed the highest line's Grüneisen parameter by 3% or less in 18, and by 10 and 14% in the other two.", "The k-points can move a metal's low modes far: in our tests a denser mesh raised one by half in one metal, and made a large imaginary one real in another."], "caution": "Some of these results are doubtful; see the notes after them.", "structure": {"cell": {"a": 6.051, "c": 9.866}, "sites": [["Y", "4f", "1/3", "2/3", 0.0652], ["Mg", "2a", 0, 0, 0], ["Mg", "6h", 0.8291, 0.6582, 0.25]], "relaxed_in": "r²SCAN", "starting_structure": "a measured one from the Crystallography Open Database"}, "values": {"highest_mode_slope_cm-1_per_GPa": 10.0, "highest_mode_gruneisen_parameter": 1.38, "least_gruneisen_parameter_of_modes_from_50_cm-1": 0.8, "modes": [{"frequency_cm-1": 70, "symmetry": "E2u", "allowed_in": "neither Raman nor infrared", "gruneisen_parameter": 1.1, "slope_cm-1_per_GPa": 1.8, "kinetic_energy_and_motion": "Y 94%"}, {"frequency_cm-1": 77, "symmetry": "B1g", "allowed_in": "neither Raman nor infrared", "gruneisen_parameter": 1.0, "slope_cm-1_per_GPa": 1.7, "kinetic_energy_and_motion": "Y 100%"}, {"frequency_cm-1": 90, "symmetry": "E2g", "allowed_in": "Raman", "gruneisen_parameter": 0.8, "slope_cm-1_per_GPa": 1.7, "kinetic_energy_and_motion": "Y 79%, Mg 21%"}, {"frequency_cm-1": 101, "symmetry": "E1g", "allowed_in": "Raman", "gruneisen_parameter": 1.3, "slope_cm-1_per_GPa": 3.0, "kinetic_energy_and_motion": "Y 100%"}, {"frequency_cm-1": 103, "symmetry": "A1g", "allowed_in": "Raman", "gruneisen_parameter": 1.4, "slope_cm-1_per_GPa": 3.2, "kinetic_energy_and_motion": "Y 100%"}, {"frequency_cm-1": 111, "symmetry": "B2u", "allowed_in": "neither Raman nor infrared", "gruneisen_parameter": 1.2, "slope_cm-1_per_GPa": 3.0, "kinetic_energy_and_motion": "Y 100%"}, {"frequency_cm-1": 144, "symmetry": "E2g", "allowed_in": "Raman", "gruneisen_parameter": 1.4, "slope_cm-1_per_GPa": 4.6, "kinetic_energy_and_motion": "Mg 80%, Y 20%"}, {"frequency_cm-1": 144, "symmetry": "A2u", "allowed_in": "infrared", "gruneisen_parameter": 1.6, "slope_cm-1_per_GPa": 5.3, "kinetic_energy_and_motion": "Mg 65%, Y 35%"}, {"frequency_cm-1": 145, "symmetry": "E2u", "allowed_in": "neither Raman nor infrared", "gruneisen_parameter": 1.3, "slope_cm-1_per_GPa": 4.1, "kinetic_energy_and_motion": "Mg 97%"}, {"frequency_cm-1": 148, "symmetry": "B1u", "allowed_in": "neither Raman nor infrared", "gruneisen_parameter": 1.3, "slope_cm-1_per_GPa": 4.2, "kinetic_energy_and_motion": "Mg 100%"}, {"frequency_cm-1": 149, "symmetry": "E1u", "allowed_in": "infrared", "gruneisen_parameter": 1.5, "slope_cm-1_per_GPa": 5.0, "kinetic_energy_and_motion": "Mg 65%, Y 35%"}, {"frequency_cm-1": 149, "symmetry": "A2g", "allowed_in": "neither Raman nor infrared", "gruneisen_parameter": 1.3, "slope_cm-1_per_GPa": 4.3, "kinetic_energy_and_motion": "Mg 100%"}, {"frequency_cm-1": 181, "symmetry": "E1g", "allowed_in": "Raman", "gruneisen_parameter": 1.44, "slope_cm-1_per_GPa": 5.8, "kinetic_energy_and_motion": "Mg 100%"}, {"frequency_cm-1": 182, "symmetry": "E1u", "allowed_in": "infrared", "gruneisen_parameter": 1.43, "slope_cm-1_per_GPa": 5.8, "kinetic_energy_and_motion": "Mg 100%"}, {"frequency_cm-1": 198, "symmetry": "B1g", "allowed_in": "neither Raman nor infrared", "gruneisen_parameter": 1.5, "slope_cm-1_per_GPa": 6.6, "kinetic_energy_and_motion": "Mg 100%"}, {"frequency_cm-1": 213, "symmetry": "E2u", "allowed_in": "neither Raman nor infrared", "gruneisen_parameter": 1.58, "slope_cm-1_per_GPa": 7.5, "kinetic_energy_and_motion": "Mg 98%"}, {"frequency_cm-1": 220, "symmetry": "B2u", "allowed_in": "neither Raman nor infrared", "gruneisen_parameter": 1.12, "slope_cm-1_per_GPa": 5.5, "kinetic_energy_and_motion": "Mg 100%"}, {"frequency_cm-1": 242, "symmetry": "E2g", "allowed_in": "Raman", "gruneisen_parameter": 1.36, "slope_cm-1_per_GPa": 7.4, "kinetic_energy_and_motion": "Mg 99%"}, {"frequency_cm-1": 247, "symmetry": "E1u", "allowed_in": "infrared", "gruneisen_parameter": 1.35, "slope_cm-1_per_GPa": 7.5, "kinetic_energy_and_motion": "Mg 99%"}, {"frequency_cm-1": 278, "symmetry": "A2u", "allowed_in": "infrared", "gruneisen_parameter": 1.38, "slope_cm-1_per_GPa": 8.6, "kinetic_energy_and_motion": "Mg 100%"}, {"frequency_cm-1": 315, "symmetry": "A1g", "allowed_in": "Raman", "gruneisen_parameter": 1.33, "slope_cm-1_per_GPa": 9.4, "kinetic_energy_and_motion": "Mg 100%"}, {"frequency_cm-1": 324, "symmetry": "B2u", "allowed_in": "neither Raman nor infrared", "gruneisen_parameter": 1.38, "slope_cm-1_per_GPa": 10.0, "kinetic_energy_and_motion": "Mg 100%"}], "bulk_modulus_GPa": 45, "percent_change_of_axes_for_1_percent_of_volume": {"a": 0.33, "c": 0.33}}, "ground_state": {"method": "r²SCAN", "program": "dft", "energy_above_hull_meV_per_atom": 0, "magnetic_order": "none"}, "notes_on_the_results": {"notes": ["If it's really a metal, free electrons largely hide the infrared lines.", "A separate calculation of its harmonic spectrum, by frozen waves, found no imaginary mode at its own wavevectors."]}, "run_times": {"this_property": ["r²SCAN relaxation in a fixed cell, 5 runs (12 atoms, 320 k-points): from 8 s (3 steps) to 17 s (1 step) on 16 vCPUs, summing to 55 s.", "r²SCAN DFPT Γ-point phonons with their ground state, 3 runs (12 atoms, 320 k-points): 6.4 to 8.0 min each on 16 vCPUs (AMD EPYC), summing to 21 min.", "Together these used 6.0 vCPU-hours."]}}